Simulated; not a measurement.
{"defect": "P in place of Si", "passivant": "H", "place": "7.2 Å into the Si from interface 1, the upper (001) face of Si under SiO₂", "stack": "HfO₂/SiO₂ on Si(001)", "series": ["H beside P on the Si site of Si in a stack of HfO₂/SiO₂ on Si(001), by its depth at interface 1, the upper (001) face of Si under SiO₂"], "model": "The clean cell has 289 atoms and is 10.9 × 10.9 Å in the plane. It repeats 16 Å of Si, 6 Å of amorphous SiO₂, 10 Å of amorphous HfO₂ and 6 Å of amorphous SiO₂, with no vacuum. The cell is a periodic stack of 16 Å of Si(001), at its own r²SCAN lattice in the plane, and 10 Å of amorphous HfO₂, of about 9.5 g/cm³, with 6 Å of amorphous SiO₂ between them on each side. The channel's two faces have 24 Si–O and 4 Si–H bonds, and 2 Si–Si between their own atoms. The film has just enough oxygen to close every shell. The learned potentials NEP89 and PET-MAD melted the film and cooled it over about 160 ps, with restraints that kept the faces' chosen bonds, the layers and a small dipole, and kept it from crystallising. It was chosen from several such quenches for a clean gap and a weak field in the channel, in r²SCAN. r²SCAN made and undid 24 defects in it, to let it settle, and relaxed its atoms and its period. A real interface has many local structures, and this is only one model.", "method": "Plane-wave PAW DFT in our DFT code, with waves that fade out about a cutoff of 510 eV and end at 561, the one k-point (¼, ¼, ¼) and 0.01 eV of Gaussian smearing. The meta-GGA r²SCAN and the screened hybrid HSE06 each relaxed all the atoms, at a fixed lattice. The learned potential PET-MAD, which knows no charge, relaxed 46 starts of the bare defect and 84 with the passivant, and proposed their forms. Rough neutral single points, and then the relaxed states' orbitals, suggested which charges could be stable with the Fermi level between about -0.2 and 1.4 eV on HSE06's scale below. No charge past ±4 was tried, nor past ±2 in a cell that differs from the clean one only by an O atom or an added H. r²SCAN relaxed the likeliest forms, and any that were built by rule, with the charge +1, 0 or −1 when bare and +2, +1 or 0 with the passivant. In each charge that the bare defect or the passivated one held, it also relaxed any new form among the lowest two that another learned potential found from those forms and 32 or more distortions. For the bare and the passivated defect that search had two rounds, whose starts and forms are counted together, repeats included. The second had more and other distortions, and handed up to twice as many forms to r²SCAN. HSE06 relaxed the lowest of them, and further starts. Each charge's lowest state was then solved again with a free spin and a search for lower electronic states. A charge counts only if it stays at the defect, and its periodic images are removed by this study's own solution of Komsa and Pasquarello's model for layered dielectrics. The single points are only of the charges that HSE06 holds. So small a cell can't show a shallow level. A layer's band edges are calculated apart, in the same functional on a k-mesh, and lined up by the potential at its inner atoms. They are the bulk material's, and lack a thin layer's confinement, though a monolayer's are those of the lone sheet. A crystal's have r²SCAN's shift from spin–orbit coupling, which nothing else has, and a glass's lie in the tails of its bands. No energy has vibrations or temperature.", "known_errors": "Against 10 measured activation energies of H₂'s reaction with dangling bonds and of the H's loss, with zero-point terms, HSE06 was 0.35 eV off on average (16% of their size). That missed our marks, but beat predicting no change between like cases. The others' mean misses were: HISS 0.36 eV (17%), r²SCAN 0.39 eV (18%). At the Si and Ge of a channel, its barriers counted from H₂ in the gas were on average 0.33 eV too low (21%), and its energies to free an H atom 0.48 eV too high (18%). Some of the measured barriers count from H₂ dissolved in the oxide, which could move that first error by 0.1 eV (6%) either way. Those are all in Si, SiGe, SiC or SiO₂, and no other material's, passivant's or step's energy was checked. r²SCAN's anharmonic X–H stretches were on average 2.6% from 12 measured ones, some of them on free surfaces. That failed our check, as it did no better between like cases than predicting no change. Against 10 measured levels of dangling bonds at Si and SiC under SiO₂, HSE06 was 0.58 eV off on average (28% of the gap). That failed our check, as it did no better between like cases than predicting no change. On Si its +1/0 levels were on average 0.31 eV too low (28%), and its 0/−1 levels 0.13 eV too high (12%). On SiC those of a C adatom over a second-layer C, which may not be the measured centre, were 2.01 eV too high (62%). Against 46 measured levels of main-group defects in bulk crystals, placed in the middle of such stacks' channels, HSE06 gave a value for 43, and was 0.13 eV off on average (7% of the gap). That missed our marks, but beat predicting no change between like cases. Against 24 measured levels of transition metals placed likewise, HSE06 was 0.18 eV off on average (13% of the gap). That passed our check. Against 9 measured levels in insulators, which are less surely assigned, HSE06 gave a value for 7, and was 0.54 eV off on average (8% of the insulator's calculated gap), mostly too low. That missed our marks, but beat predicting no change between like cases. Against 36 measured valence offsets at insulators, HSE06 was 0.73 eV off on average (36% of their size), mostly too low. That missed our marks, but beat predicting no change between like cases. HSE06's isotropic hyperfine couplings were a median of 22% from 9 measured ones. That missed our marks, but beat predicting no change between like cases. This stack's HSE06 barrier for holes from Si into amorphous SiO₂, as a mean over its interfaces, is 0.61 eV (14%) under the median of 4 laboratories' measurements. This stack's HSE06 barrier for holes from amorphous HfO₂ into amorphous SiO₂, as a mean over its interfaces, is 0.54 eV (53%) under the median of 2 laboratories' measurements. This stack's HSE06 barrier for electrons from the valence edge of Si into amorphous SiO₂, as a mean over its interfaces, is 0.63 eV (15%) under the median of 2 laboratories' measurements. A 4×4 k-mesh moved r²SCAN's formation energies of seven defects by up to 0.03 eV (about 1%) in a stack on Si that is 12 Å wide, and a Si vacancy's by 0.18 eV (about 5%) in one of 11 Å. The search for forms had one round unless the method says two, and it can miss a lower one, above all in a glass. After one round, a harder search put some charge over 0.1 eV lower in r²SCAN in 18 of 70 random defects, by 0.55 eV on average (19% of those formation energies) and up to 1.3. After two, a third round did so in 8 of 50 others, by 0.47 eV on average (23% of those formation energies) and up to 1.0. A state with fewer than two unpaired electrons had our DFT code's light search for lower electronic states, and its standard one lowered none of 180 such states. In 139 defects, VASP's r²SCAN levels on the same structures differed by 0.02 eV on average (0.8% of the first layer's HSE06 gap). In 73 cases drawn at random, a wider search from another seed found a passivated form over 0.1 eV lower in r²SCAN for 21, by up to 3.44 eV (74% of its binding energy). In 69 cases, VASP's r²SCAN binding energy on the same structures differed by 0.03 eV on average (0.5%).", "notes": ["In HSE06's charge +2 and 0 the passivant isn't bonded to P290, as it is in the rest. A level between the two sorts moves the passivant, which may have a barrier.", "The lone interstitial: In HSE06's charge +1 it brings the new bonds Si47–H290 and Si52–H290. In HSE06's charge −1 it brings the new bond Si52–H290.", "Bare: None of the other charges that were tried gave HSE06 a deep level in that range. This cell can't show a shallow level."], "conventions": "Edges, levels and orbitals count from each functional's own valence edge of Si, where that layer comes nearest to the bare defect, though a lone interstitial inside that layer counts from the edge at its own place. A built-in field makes that edge vary with depth, which moves any energy that changes the charge. A binding energy is what it takes to remove the passivant, and a reaction energy is negative where passivation gives energy off. An energy at an edge or at mid-gap has the Fermi level there in Si, and each defect in its lowest held charge. Atoms keep their numbers in the clean stack, added ones follow those, and z runs across the layers. Each near atom is at its periodic image nearest the defect, so a bond may cross the cell's edge. An IAO charge is an atom's charge in our DFT code's intrinsic atomic orbitals.", "band_edges_eV": {"HSE06": {"Si": {"valence": 0.0, "conduction": 1.13}, "amorphous SiO₂": {"valence": -3.97, "conduction": 3.5}, "amorphous HfO₂": {"valence": -3.21, "conduction": 2.34}}, "HISS": {"Si": {"valence": 0.0, "conduction": 1.41}, "amorphous SiO₂": {"valence": -4.47, "conduction": 4.08}, "amorphous HfO₂": {"valence": -3.65, "conduction": 2.71}}, "TASK": {"Si": {"valence": 0.0, "conduction": 1.0}, "amorphous SiO₂": {"valence": -3.75, "conduction": 4.75}, "amorphous HfO₂": {"valence": -2.95, "conduction": 2.37}}, "r²SCAN": {"Si": {"valence": 0.0, "conduction": 0.76}, "amorphous SiO₂": {"valence": -3.37, "conduction": 2.99}, "amorphous HfO₂": {"valence": -2.69, "conduction": 1.76}}, "G₀W₀ from HSE06, in the bulk crystal, on HSE06's scale, with no like correction to the defect's levels": {"known_error": "G₀W₀'s edges aren't shown to be better than the hybrids'. It has no vertex terms or vibrations, its gap of Si is 1.41 eV, or 26% over the 1.12 measured at room temperature, and a start from r²SCAN made seven crystals' gaps 6 to 15% narrower.", "Si": {"valence": -0.55, "conduction": 0.86}}}, "binding_energy_eV": {"against a free H atom": {"with both in charge +1": {"HSE06": 0.68, "HISS": 0.62, "r²SCAN": 0.86}, "at the valence edge": {"HSE06": 1.1, "HISS": 1.21, "r²SCAN": 1.01}, "at mid-gap": {"HSE06": 1.07, "HISS": 0.89, "r²SCAN": 1.18}, "at the conduction edge": {"HSE06": 1.63, "HISS": 1.6, "r²SCAN": 1.56}}, "against interstitial H, as found at one place 6.5 Å into the Si": {"at the valence edge, where HSE06 gives that the charge +1": {"HSE06": -0.33, "r²SCAN": -0.3}, "at mid-gap, where HSE06 gives that the charge +1": {"HSE06": 0.2, "r²SCAN": 0.25}, "at the conduction edge, where HSE06 gives that the charge −1": {"HSE06": 0.65, "r²SCAN": 0.62}}}, "reaction_energy_at_mid-gap_eV": {"exchanging atoms with H₂ molecules": {"HSE06": 1.2, "HISS": 1.37, "r²SCAN": 1.15}}, "effect on the gap of Si": {"bare, it has the charge +1 across the gap, as a fixed charge or an ionised donor; with the passivant, it has a deep level in the gap": ["HSE06", "HISS", "TASK", "r²SCAN"]}, "lowest_held_charges_as_the_Fermi_level_rises_through_that_gap": {"bare": {"HSE06": ["+1"], "HISS": ["+1"], "TASK": ["+1"], "r²SCAN": ["+1"]}, "passivated": {"HSE06": ["+2", "0"], "HISS": ["+2", "0"], "TASK": ["+2", "0"], "r²SCAN": ["+2", "0"]}}, "charge_transition_levels_eV": {"bare": "No deep level was found.", "passivated": {"+2/+1, which are never the lowest together in HSE06": {"HSE06": 0.42, "HISS": 0.6, "TASK": 0.14, "r²SCAN": 0.16}, "+2/0": {"HSE06": 0.3, "HISS": 0.51, "TASK": 0.09, "r²SCAN": 0.11}, "+1/0, which are never the lowest together in HSE06": {"HSE06": 0.18, "HISS": 0.42, "TASK": 0.05, "r²SCAN": 0.06}}}, "agreement_of_the_functionals": {"spread_of_the_binding_energy_at_mid-gap": "0.29 eV, or 27% of HSE06's binding energy", "all_give_the_reaction_with_the_elements_one_sign": true}, "bare_at_mid-gap_in_HSE06": [{"charge": "+1", "net_spin_moment_mu_B": 0, "atoms": [{"atom": "P290", "bonds_angstrom": {"Si44": 2.34, "Si60": 2.34, "Si63": 2.345, "Si47": 2.357}, "bond_angles_degrees": [108.6, 108.9, 109.2, 109.6, 110.1, 110.3], "iao_charge": -0.02}], "new_bonds_angstrom": {"Si44–P290": 2.34, "Si47–P290": 2.36, "Si60–P290": 2.34, "Si63–P290": 2.35}, "largest_move_of_a_host_atom_angstrom": {"within 5 Å": 0.03, "beyond": 0.04}, "included_correction_for_periodic_images_eV": -0.07}], "passivated_in_HSE06": [{"charge": "+2", "net_spin_moment_mu_B": 0, "atoms": [{"atom": "P290", "bonds_angstrom": {"Si44": 2.336, "Si60": 2.344, "Si63": 2.35, "Si47": 2.354}, "bond_angles_degrees": [107.1, 108.2, 108.9, 110.3, 110.8, 111.4], "iao_charge": -0.02}, {"atom": "H291", "bonds_angstrom": {"Si34": 1.586, "Si45": 1.59}, "bond_angles_degrees": [153.5], "iao_charge": -0.12}, {"atom": "Si34", "bonds_angstrom": {"H291": 1.586, "Si31": 2.314, "Si44": 2.337, "Si26": 2.355}, "bond_angles_degrees": [92.6, 100.3, 111.8, 114.3, 116.7, 117.2], "iao_charge": 0.21, "iao_charge_in_the_clean_stack": 0.0}, {"atom": "Si45", "bonds_angstrom": {"H291": 1.59, "Si53": 2.326, "Si37": 2.327, "Si50": 2.327}, "bond_angles_degrees": [90.4, 103.1, 110.6, 115.6, 116.1, 116.6], "iao_charge": 0.22, "iao_charge_in_the_clean_stack": 0.0}], "new_bonds_angstrom": {"Si34–H291": 1.59, "Si44–P290": 2.34, "Si45–H291": 1.59, "Si47–P290": 2.35, "Si60–P290": 2.34, "Si63–P290": 2.35}, "broken_bonds_angstrom": {"Si34–Si45": 3.09}, "largest_move_of_a_host_atom_angstrom": {"within 5 Å": 0.37, "beyond": 0.06}, "localised_orbitals": [{"eV": 0.69, "spin": "both", "filling": 0.0, "share_on_the_near_atoms": 0.54, "largest_shares": {"Si45": 0.11, "Si34": 0.1, "H291": 0.06, "Si44": 0.03}}], "included_correction_for_periodic_images_eV": -0.28}, {"charge": "+1", "net_spin_moment_mu_B": 1, "atoms": [{"atom": "P290", "bonds_angstrom": {"H291": 1.606, "Si60": 2.284, "Si44": 2.298, "Si47": 2.308}, "bond_angles_degrees": [99.6, 100.0, 101.8, 116.0, 116.2, 118.0], "iao_charge": 0.03}, {"atom": "H291", "bonds_angstrom": {"P290": 1.606, "Si63": 1.669}, "bond_angles_degrees": [177.7], "iao_charge": -0.06}], "new_bonds_angstrom": {"Si44–P290": 2.3, "Si47–P290": 2.31, "Si60–P290": 2.28, "Si63–H291": 1.67, "P290–H291": 1.61}, "largest_move_of_a_host_atom_angstrom": {"within 5 Å": 0.45, "beyond": 0.1}, "hirshfeld_spins": {"P290": 0.28, "Si63": 0.25, "H291": 0.05}, "hyperfine_couplings_MHz": [{"atom": "P290", "isotope": "P-31", "isotropic": 430.7, "principal_values": [303.1, 303.5, 685.6]}, {"atom": "Si63", "isotope": "Si-29", "isotropic": -118.0, "principal_values": [-205.3, -74.4, -74.2]}, {"atom": "H291", "isotope": "H-1", "isotropic": -30.7, "principal_values": [-53.0, -52.9, 13.8]}, {"atom": "Si66", "isotope": "Si-29", "isotropic": 6.0, "principal_values": [3.7, 6.5, 7.7]}], "localised_orbitals": [{"eV": 0.63, "spin": "down", "filling": 0.0, "share_on_the_near_atoms": 0.69, "largest_shares": {"P290": 0.19, "Si63": 0.15, "H291": 0.11}}], "included_correction_for_periodic_images_eV": -0.07}, {"charge": "0", "net_spin_moment_mu_B": 0, "atoms": [{"atom": "P290", "bonds_angstrom": {"Si60": 2.301, "Si47": 2.322, "Si44": 2.323, "Si63": 2.377}, "bond_angles_degrees": [97.0, 110.5, 111.4, 111.8, 112.3, 112.9], "iao_charge": -0.06}, {"atom": "H291", "bonds_angstrom": {"Si63": 1.626}, "iao_charge": -0.23}], "new_bonds_angstrom": {"Si44–P290": 2.32, "Si47–P290": 2.32, "Si60–P290": 2.3, "Si63–P290": 2.38, "Si63–H291": 1.63}, "largest_move_of_a_host_atom_angstrom": {"within 5 Å": 0.35, "beyond": 0.1}, "included_correction_for_periodic_images_eV": 0.0, "near_atoms_angstrom": {"P290": [-0.1, 1.24, -0.09], "H291": [0.1, -1.24, 0.09], "Si63": [1.08, -0.44, 1.11], "Si44": [-1.41, -0.19, -1.36], "Si34": [-0.08, -1.58, -2.71], "Si53": [2.71, -1.65, -0.07], "Si60": [-1.42, 2.53, 1.29], "Si47": [1.28, 2.55, -1.41], "Si49": [-2.79, -1.56, -0.02], "Si66": [-0.07, -1.64, 2.78], "Si58": [-1.42, -2.91, 1.31], "Si45": [1.3, -2.96, -1.4], "Si71": [2.49, 1.04, 2.55], "Si67": [-2.76, 1.11, 2.65], "Si35": [-2.78, 1.17, -2.74], "Si50": [-0.04, -4.29, -0.01], "Si68": [0.01, 3.85, 2.65], "Si51": [-2.8, 3.86, -0.07], "Si36": [-0.09, 3.88, -2.8]}}], "hydrogen's_vibrations_in_r²SCAN": {"charge": "0", "stretches_with_only_that_bond's_atoms_moving_per_cm": [{"bond": "Si63–H291", "length_angstrom": 1.613, "with_H": {"harmonic": 1377}, "with_D": {"harmonic": 991, "anharmonic_fundamental": 917}}], "harmonic_modes_of_its_H_with_all_other_atoms_held_per_cm": [732, 926, 1363], "their_zero_point_energy_eV": {"H": 0.187, "D": 0.133}}, "higher_forms_with_the_passivant": {"charge +2": {"r²SCAN": [{"eV_higher": 0.04, "net_spin_moment_mu_B": 0, "new_bonds_angstrom": {"Si39–H291": 1.63, "Si44–P290": 2.35, "Si47–P290": 2.32, "Si47–H291": 1.57, "Si60–P290": 2.34, "Si63–P290": 2.36}, "broken_bonds_angstrom": {"Si39–Si47": 3.18}}, {"eV_higher": 0.07, "net_spin_moment_mu_B": 0, "new_bonds_angstrom": {"Si44–P290": 2.35, "Si45–H291": 1.6, "Si47–P290": 2.36, "Si53–H291": 1.58, "Si60–P290": 2.35, "Si63–P290": 2.35}, "broken_bonds_angstrom": {"Si45–Si53": 3.12}}, {"eV_higher": 0.42, "net_spin_moment_mu_B": 0, "new_bonds_angstrom": {"Si44–P290": 2.31, "Si47–P290": 2.33, "Si60–P290": 2.31, "Si63–H291": 1.76, "P290–H291": 1.51}}, {"eV_higher": 0.49, "net_spin_moment_mu_B": 0, "new_bonds_angstrom": {"Si44–P290": 2.31, "Si47–H291": 1.83, "Si60–P290": 2.33, "Si63–P290": 2.33, "P290–H291": 1.49}}, {"eV_higher": 0.56, "net_spin_moment_mu_B": 0, "new_bonds_angstrom": {"Si44–H291": 1.81, "Si47–P290": 2.33, "Si60–P290": 2.33, "Si63–P290": 2.33, "P290–H291": 1.48}}]}, "charge +1": {"HSE06": [{"eV_higher": 0.21, "net_spin_moment_mu_B": 1, "new_bonds_angstrom": {"Si34–H291": 1.6, "Si44–P290": 2.33, "Si45–H291": 1.62, "Si47–P290": 2.35, "Si60–P290": 2.34, "Si63–P290": 2.35}, "broken_bonds_angstrom": {"Si34–Si45": 3.22}}], "r²SCAN": [{"eV_higher": 0.07, "net_spin_moment_mu_B": 1, "new_bonds_angstrom": {"Si44–P290": 2.29, "Si47–H291": 1.63, "Si60–P290": 2.29, "Si63–P290": 2.29, "P290–H291": 1.67}}, {"eV_higher": 0.19, "net_spin_moment_mu_B": 1, "new_bonds_angstrom": {"Si44–H291": 1.64, "Si47–P290": 2.3, "Si60–P290": 2.29, "Si63–P290": 2.29, "P290–H291": 1.65}}, {"eV_higher": 0.3, "net_spin_moment_mu_B": 1, "new_bonds_angstrom": {"Si44–P290": 2.33, "Si47–P290": 2.34, "Si63–P290": 2.35, "P290–H291": 1.49}}]}, "charge 0": {"HSE06": [{"eV_higher": 0.12, "net_spin_moment_mu_B": 0, "new_bonds_angstrom": {"Si44–P290": 2.26, "Si47–P290": 2.27, "Si60–P290": 2.25, "Si63–H291": 1.49}}], "r²SCAN": [{"eV_higher": 0.04, "net_spin_moment_mu_B": 0, "new_bonds_angstrom": {"Si44–P290": 2.31, "Si47–P290": 2.34, "Si60–P290": 2.31, "Si63–P290": 2.37, "Si63–H291": 1.63}}, {"eV_higher": 0.09, "net_spin_moment_mu_B": 0, "new_bonds_angstrom": {"Si44–P290": 2.32, "Si47–P290": 2.36, "Si47–H291": 1.66, "Si60–P290": 2.31, "Si63–P290": 2.34}}, {"eV_higher": 0.21, "net_spin_moment_mu_B": 0, "new_bonds_angstrom": {"Si44–P290": 2.31, "Si47–P290": 2.33, "Si63–P290": 2.32, "P290–H291": 1.56}}]}}, "run_times": ["r²SCAN relaxation in our DFT code, 32 runs (289 to 290 atoms): 127 to 645 s each on 16 vCPUs (AMD EPYC, Intel Xeon).", "search of the defect's forms with the learned potential PET-MAD, 6 runs (289 to 290 atoms): 190 to 848 s each on 16 vCPUs (AMD EPYC, Intel Xeon).", "r²SCAN single point with a search for lower states in our DFT code, 4 runs (289 to 290 atoms): 184 to 279 s each on 32 vCPUs (AMD EPYC).", "r²SCAN rough single points on the proposed forms in our DFT code, 14 runs (289 to 290 atoms): 38 to 586 s each on 16 vCPUs (AMD EPYC, AMD EPYC 9755, Intel Xeon).", "r²SCAN relaxation in our DFT code, 40 runs (289 to 290 atoms): 13 to 32 s each on one H100.", "relaxations with a learned potential, and not DFT, 14 runs (289 to 290 atoms): 6 to 14 s each on one shared H100.", "r²SCAN single point with a search for lower states in our DFT code, 4 runs (289 to 290 atoms): 19 to 21 s each on one H100.", "HSE06 relaxation in our DFT code, 4 runs (289 to 290 atoms): 290 to 1,132 s each on 32 vCPUs (AMD EPYC).", "HSE06 single point with a search for lower states in our DFT code, 5 runs (289 to 290 atoms): 74 to 81 s each on one H100.", "HSE06 relaxation in our DFT code, 9 runs (289 to 290 atoms): 20 to 81 s each on one H100.", "HISS single point with a search for lower states in our DFT code, 4 runs (289 to 290 atoms): 82 to 107 s each on one H100.", "HISS single point with a search for lower states in our DFT code (289 atoms): 100 s on one H200.", "TASK single point with a search for lower states in our DFT code, 4 runs (289 to 290 atoms): 20 to 24 s each on one H100.", "TASK single point with a search for lower states in our DFT code (289 atoms): 215 s on 32 vCPUs (AMD EPYC).", "r²SCAN displacements of hydrogen in our DFT code (290 atoms): 2,482 s on 16 vCPUs (Intel Xeon Platinum 8259CL).", "HSE06 relaxation in our DFT code, 3 runs (290 atoms): 27 to 62 s each on one H200.", "HSE06 single point with a search for lower states in our DFT code, 3 runs (290 atoms): 68 to 81 s each on one H200."]}